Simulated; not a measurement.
{"formula": "BaCoF5", "space_group": "P2_12_12_1", "property": "altermagnetism and spin splitting", "method": {"name": "r²SCAN+U (U = 2.3 eV on Co)", "program": "dft", "known_error": "Its classing of a given order agreed with a second analysis for all 137 antiferromagnets in our tests, and r²SCAN overstated the largest splitting by 40% in the one metal that we set against photoemission (Yang et al., arXiv:2405.12575)."}, "notes": ["These values belong to the calculated collinear order, which may well not be the real one, and another order would have others.", "In the calculated order, spins are opposed in all of the Co–Co pairs at 3.67 Å and in none at 4.99 Å. The real crystal's pattern can be another.", "The remaining notes are on the crystal's structure and ground state.", "In our tests on five chlorides and bromides, the gap in r²SCAN with a U was up to 1.5 eV too narrow. We have tested no fluoride, whose gap may be several eV too narrow.", "r²SCAN+U can choose the wrong magnetic order, or give one to a crystal that really has none."], "caution": "Some of these results are doubtful; see the notes after them.", "structure": {"cell": {"a": 4.99, "b": 5.618, "c": 14.033}, "sites": [["Ba", "4a", 0.2191, 0.1483, 0.1605], ["Co", "4a", 0.1854, 0.1373, 0.4156], ["F", "4a", 0.011, 0.8705, 0.0047], ["F", "4a", 0.0348, 0.8942, 0.4847], ["F", "4a", 0.1108, 0.6406, 0.1741], ["F", "4a", 0.1574, 0.0886, 0.8289], ["F", "4a", 0.1816, 0.6118, 0.8437]], "relaxed_in": "r²SCAN+U (U = 2.3 eV on Co)", "starting_structure": "a guess, made by putting other elements into another crystal's structure, and relaxing or resizing it with learned potentials"}, "values": {"is_altermagnet": true, "largest_spin_moment_within_a_sphere_μB": 3.09, "wave_type": "d", "mean_splitting_in_the_top_1_eV_of_filled_states_eV": 0.01, "mean_splitting_in_the_bottom_1_eV_of_empty_states_eV": 0.002, "largest_splitting_in_those_filled_states_eV": 0.053, "is_clearly_below_other_sorts_of_order": false, "best_other_order_less_best_altermagnet_meV_per_magnetic_atom": 0.0}, "ground_state": {"method": "r²SCAN+U", "program": "dft", "energy_above_hull_meV_per_atom": 0, "magnetic_order": "antiferromagnetic"}, "notes_on_the_results": {"notes": ["It is an altermagnet, of d-wave type. No translation or inversion takes one spin's atoms to the other's, but a twofold screw rotation does. So the two spins' bands are split, with a sign that changes across two surfaces through Γ. Of the orders that were searched, the best that isn't an altermagnet lies within 0.5 meV per Co of it, which is too close to rank. That compares the best order of each sort on the structure and k-points of the search's rougher runs, and so leaves out what each gains by relaxing. An order that alternates from cell to cell is no altermagnet. For each of the 7 distinct ways to double the cell, the one that is most like this order was also run, with no atom moved from this order's own relaxed structure. The lowest of those, which alternates across the (010) planes, lies within 0.5 meV per Co of it, which is too close to rank. The energy that is given for the best other order counts the lowest of the doubled cells too.", "The splittings leave out spin–orbit coupling, and are between each band and the same band of the other spin at its k-point. A mean splitting is over a mesh of 251 k-points that is skewed to keep off the planes where symmetry allows no splitting. The largest splitting found in the top 1 eV of the filled states is 0.053 eV, between −0.94 and −0.89 eV from the valence top, at a point near k = (0.33, 0.21, 0.06). Bands are paired in order of energy, which understates a splitting where they cross. Here k is in the reciprocal axes of the conventional cell.", "The remaining notes are on the crystal's structure and ground state.", "Learned potentials relaxed some other structures of this formula and put them higher, and DFT didn't calculate them, so one may still be lower."]}, "run_times": {"this_property": ["r²SCAN+U single point with band energies (28 atoms, 100 k-points, bands at 125 k-points, spin-polarised): 2.8 min on 16 vCPUs (AMD EPYC).", "r²SCAN+U single point, 8 runs (spin-polarised): from 44 s (28 atoms, 64 k-points) to 83 s (56 atoms, 32 k-points) on 16 vCPUs (AMD EPYC), summing to 8.0 min.", "Together these used 2.9 vCPU-hours."]}}